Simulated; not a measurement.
{"formula": "CuGa2AsSe2", "space_group": "Cmc2_1", "property": "infrared spectrum", "method": {"name": "r²SCAN, from the harmonic vibrations at Γ and the Born charges", "program": "dft", "known_error": "In our tests of r²SCAN on 200 measured infrared and Raman lines of 41 crystals, half of the frequencies were within 1.6% and nine in ten within 7%, soft ones worst, but no intensity was compared with a measurement."}, "notes": ["By symmetry, the optical modes are 8A2, seen in Raman spectra alone; and 9A1 + 7B1 + 9B2, seen in both Raman and infrared spectra.", "Only a few kinds of bond are examined in naming a mode's motion, so it may also stretch others.", "The lines are at their harmonic, transverse frequencies. Stability away from Γ wasn't calculated. Intensities are areas, averaged over directions and for a mole of the formula as it's written. A relative one has the largest as 100, and is null where symmetry forbids the line. Brackets give the direction of the field that is absorbed. Only the main shares of the kinetic energy are given.", "The remaining notes are on the crystal's structure and ground state.", "r²SCAN puts Cu's and Ag's filled d levels too high, so such a compound's gap is typically 0.6 to 1.1 eV too narrow, and can close."], "values": {"infrared_active_lines": 25, "strongest_line_cm-1": 197, "its_intensity_km_per_mol": 386, "total_intensity_km_per_mol": 1127, "highest_polar_longitudinal_frequency_cm-1": 291, "lines": [{"frequency_cm-1": 49, "symmetry": "A2", "relative_intensity": null, "raman_active": true, "kinetic_energy": "Se 32%, Ga 29%, Cu 24%"}, {"frequency_cm-1": 54, "symmetry": "A1 (∥ c)", "relative_intensity": 0, "raman_active": true, "kinetic_energy": "Ga 31%, Se 31%, Cu 19%"}, {"frequency_cm-1": 82, "symmetry": "B2 (∥ b)", "relative_intensity": 0, "raman_active": true, "kinetic_energy": "Cu 46%, As 21%, Se 16%"}, {"frequency_cm-1": 83, "symmetry": "A1 (∥ c)", "relative_intensity": 0, "raman_active": true, "kinetic_energy": "Cu 40%, As 26%, Ga 22%"}, {"frequency_cm-1": 87, "symmetry": "A2", "relative_intensity": null, "raman_active": true, "kinetic_energy": "Ga 64%, Se 24%"}, {"frequency_cm-1": 88, "symmetry": "A2", "relative_intensity": null, "raman_active": true, "kinetic_energy": "Ga 32%, Cu 31%, Se 26%"}, {"frequency_cm-1": 88, "symmetry": "B1 (∥ a)", "relative_intensity": 0, "raman_active": true, "kinetic_energy": "Cu 35%, Ga 33%, Se 20%"}, {"frequency_cm-1": 94, "symmetry": "B1 (∥ a)", "relative_intensity": 0, "raman_active": true, "kinetic_energy": "Ga 61%, Se 25%"}, {"frequency_cm-1": 95, "symmetry": "B2 (∥ b)", "relative_intensity": 0, "raman_active": true, "kinetic_energy": "Ga 41%, As 24%, Se 17%"}, {"frequency_cm-1": 99, "symmetry": "A1 (∥ c)", "relative_intensity": 0, "raman_active": true, "kinetic_energy": "Ga 53%, Cu 22%, Se 18%"}, {"frequency_cm-1": 140, "symmetry": "A2", "relative_intensity": null, "raman_active": true, "kinetic_energy": "Cu 36%, Ga 34%, Se 28%"}, {"frequency_cm-1": 143, "symmetry": "B1 (∥ a)", "relative_intensity": 1, "raman_active": true, "kinetic_energy": "Ga 39%, Cu 31%, Se 20%"}, {"frequency_cm-1": 143, "symmetry": "B2 (∥ b)", "relative_intensity": 2, "raman_active": true, "kinetic_energy": "Se 54%, Ga 21%, Cu 19%"}, {"frequency_cm-1": 155, "symmetry": "A1 (∥ c)", "relative_intensity": 3, "raman_active": true, "kinetic_energy": "Se 70%, As 22%"}, {"frequency_cm-1": 164, "symmetry": "B1 (∥ a)", "relative_intensity": 2, "raman_active": true, "kinetic_energy": "Se 82%"}, {"frequency_cm-1": 164, "symmetry": "A2", "relative_intensity": null, "raman_active": true, "kinetic_energy": "Se 77%"}, {"frequency_cm-1": 166, "symmetry": "A1 (∥ c)", "relative_intensity": 0, "raman_active": true, "kinetic_energy": "Cu 59%, Ga 22%"}, {"frequency_cm-1": 171, "symmetry": "B2 (∥ b)", "relative_intensity": 0, "raman_active": true, "kinetic_energy": "Se 62%, Cu 25%"}, {"frequency_cm-1": 188, "symmetry": "B2 (∥ b)", "relative_intensity": 0, "raman_active": true, "kinetic_energy": "Cu 48%, As 19%, Se 19%", "motion": "stretches Cu–As"}, {"frequency_cm-1": 196, "symmetry": "A2", "relative_intensity": null, "raman_active": true, "kinetic_energy": "Se 62%, Ga 36%"}, {"frequency_cm-1": 197, "symmetry": "A1 (∥ c)", "relative_intensity": 100, "raman_active": true, "kinetic_energy": "Se 53%, Ga 45%"}, {"frequency_cm-1": 201, "symmetry": "B1 (∥ a)", "relative_intensity": 13, "raman_active": true, "kinetic_energy": "Se 63%, Ga 36%"}, {"frequency_cm-1": 202, "symmetry": "A1 (∥ c)", "relative_intensity": 2, "raman_active": true, "kinetic_energy": "Se 66%, Ga 32%"}, {"frequency_cm-1": 202, "symmetry": "B2 (∥ b)", "relative_intensity": 0, "raman_active": true, "kinetic_energy": "Ga 66%, Se 32%"}, {"frequency_cm-1": 202, "symmetry": "B1 (∥ a)", "relative_intensity": 36, "raman_active": true, "kinetic_energy": "Se 52%, Ga 47%"}, {"frequency_cm-1": 212, "symmetry": "A2", "relative_intensity": null, "raman_active": true, "kinetic_energy": "Ga 50%, Se 48%"}, {"frequency_cm-1": 213, "symmetry": "B2 (∥ b)", "relative_intensity": 77, "raman_active": true, "kinetic_energy": "Se 53%, Ga 44%"}, {"frequency_cm-1": 230, "symmetry": "B2 (∥ b)", "relative_intensity": 0, "raman_active": true, "kinetic_energy": "As 64%, Cu 24%", "motion": "stretches Cu–As"}, {"frequency_cm-1": 242, "symmetry": "A1 (∥ c)", "relative_intensity": 0, "raman_active": true, "kinetic_energy": "As 56%, Cu 40%", "motion": "stretches Cu–As"}, {"frequency_cm-1": 269, "symmetry": "A1 (∥ c)", "relative_intensity": 3, "raman_active": true, "kinetic_energy": "Ga 54%, As 43%", "motion": "stretches Ga–As"}, {"frequency_cm-1": 273, "symmetry": "B2 (∥ b)", "relative_intensity": 9, "raman_active": true, "kinetic_energy": "Ga 50%, As 44%", "motion": "stretches Ga–As"}, {"frequency_cm-1": 277, "symmetry": "A2", "relative_intensity": null, "raman_active": true, "kinetic_energy": "Ga 49%, As 48%", "motion": "stretches Ga–As"}, {"frequency_cm-1": 280, "symmetry": "B1 (∥ a)", "relative_intensity": 39, "raman_active": true, "kinetic_energy": "As 49%, Ga 48%", "motion": "stretches Ga–As"}]}, "structure": {"cell": {"a": 11.905, "b": 6.869, "c": 6.599}, "sites": [["Cu", "4a", 0, 0.1682, 0], ["Ga", "8b", 0.1553, 0.3238, 0.4846], ["As", "4a", 0, 0.1472, 0.3544], ["Se", "8b", 0.1669, 0.3335, 0.8659]], "relaxed_in": "r²SCAN", "starting_structure": "a calculated one from the Alexandria database"}, "ground_state": {"method": "r²SCAN", "program": "dft", "energy_above_hull_meV_per_atom": 99, "magnetic_order": "none"}, "notes_on_the_results": {"notes": ["The Born charges, as means over directions and each element's atoms, are 0.53 for Cu, 2.64 for Ga, −1.03 for As and −2.38 for Se. A line's dipole needn't follow from the mean Born charges, since their principal values run from −1.51 to −0.48 for As and from −3.08 to −1.17 for Se."]}, "run_times": {"this_property": ["r²SCAN DFPT Γ-point phonons, permittivity and Born charges with their ground state (12 atoms, 144 k-points, 972-point k-mesh for the density and further k-points of its own for the field's response): 4.8 min on 16 vCPUs (Intel Xeon)."]}}